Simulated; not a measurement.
{"formula": "Ba7Pt(BO3)6", "space_group": "R-3", "property": "lattice thermal conductivity", "of": {"temperature_K": 600}, "method": {"name": "the phonons' Boltzmann equation with three-phonon, four-phonon and isotope scattering, and wave-like tunnelling between branches, on forces from r²SCAN", "program": "The DFT code, phono3py 4.13 and FourPhonon 1.3, with our own scripts for the force constants", "known_error": "In our test of r²SCAN near 300 K on 7 crystals with such strongly damped phonons, it was typically a factor of 1.4 from the measured value, and mostly too low."}, "notes": ["The crystal is taken as perfectly ordered, and any mixing of its elements on one kind of site, as in a solid solution, would usually lower the conductivity, and greatly if their masses differ widely.", "The conductivity is a mean over directions, for the perfect lattice as it is at 0 K, whether or not that survives to this temperature.", "The force constants were fitted to the forces in 48 randomly displaced supercells, with Born charges found by perturbation theory with r²SCAN.", "The strongest bonds set the cubic forces' share, which says little of a loosely held atom.", "The carriers' medians are weighted by the heat that each mode carries, and that of the free path needn't be the product of the other two. These medians follow whichever modes still carry the heat, so more scattering can raise them.", "Branches are counted from the lowest at each wavevector.", "The phonons' mesh has 135 wavevectors, and a listed mode's share of the heat is that of all its equivalent wavevectors together. The modes nearest Γ also stand for the longer waves that the mesh misses, so their shares, and those of the lowest frequencies, depend on the mesh. The four-phonon rates are sampled at random, so the lifetime and share of a mode that is scattered mostly that way can be far off.", "Tunnelling between branches is in the conductivity, and is left out of the shares of the heat and of the medians.", "An element's sites are numbered in the order in which the structure lists them.", "Wavevectors q are in the reciprocal axes of the conventional cell.", "The values leave out spin–orbit coupling.", "The remaining notes are on the crystal's structure and ground state.", "In our tests on compounds of Rh, Ir, Pd, Pt or Au with oxygen or a halogen, the gap in r²SCAN was typically 30 to 50% narrower than HSE06's, which may itself be too wide.", "With spin–orbit coupling a gap in r²SCAN is usually too narrow, so it needn't be nearer the real one than the gap without."], "caution": "Some of these results are doubtful; see the notes after them.", "values": {"conductivity_W_per_m_K": 0.94, "conductivity_by_axis_W_per_m_K": {"a": 0.89, "b": 0.89, "c": 1.0}, "isotopically_pure_conductivity_W_per_m_K": 0.94, "conductivity_in_100_nm_grains_W_per_m_K": 0.86, "conductivity_by_axis_within_one_100_nm_grain_W_per_m_K": {"a": 0.83, "b": 0.83, "c": 0.94}, "frequency_below_which_heat_is_carried_in_100_nm_grains_cm-1": {"50%": 41, "90%": 119}, "percent_of_heat_by_the_lowest_three_branches_in_100_nm_grains": 72, "lattice_thermal_diffusivity_mm2_per_s": 0.38, "isochoric_heat_capacity_MJ_per_m3_K": 2.46, "heat_carriers": {"median_free_path_nm": 11, "median_speed_km_per_s": 2.1, "median_lifetime_ps": 4.4, "percent_of_heat_capacity_that_carries_half_the_heat": 0.42}, "frequency_below_which_heat_is_carried_cm-1": {"50%": 38, "90%": 108}, "percent_of_heat_by_frequency_cm-1": {"0 to 25": 18, "25 to 50": 52, "50 to 75": 12, "75 to 100": 6, "100 to 125": 3, "125 to 150": 2, "150 to 175": 1, "175 to 200": 1, "200 to 225": 0, "over 225": 5}, "percent_of_heat_by_branch": {"1": 29, "2": 25, "3": 22, "4": 2, "5": 1, "6": 1, "7 to 96": 20}, "modes_that_carry_the_most_heat": [{"branch": 3, "at": "q = (1/3, 0, 0)", "equivalent_wavevectors": 6, "frequency_cm-1": 41, "speed_km_per_s": 3.8, "lifetime_ps": 4.4, "percent_of_heat": 9.1}, {"branch": 3, "at": "q = (0, 0, 1/5)", "equivalent_wavevectors": 2, "frequency_cm-1": 35, "speed_km_per_s": 4.7, "lifetime_ps": 9.8, "percent_of_heat": 7.4}, {"branch": 1, "at": "q = (1/3, 0, 0)", "equivalent_wavevectors": 6, "frequency_cm-1": 22, "speed_km_per_s": 2.2, "lifetime_ps": 10, "percent_of_heat": 7.2}, {"branch": 2, "at": "q = (1/3, 0, 0)", "equivalent_wavevectors": 6, "frequency_cm-1": 24, "speed_km_per_s": 2.3, "lifetime_ps": 8.1, "percent_of_heat": 6.4}, {"branch": 1, "at": "q = (0, 1/3, 1/5)", "equivalent_wavevectors": 6, "frequency_cm-1": 27, "speed_km_per_s": 2.1, "lifetime_ps": 12, "percent_of_heat": 5.9}, {"branch": 2, "at": "q = (0, 1/3, 1/5)", "equivalent_wavevectors": 6, "frequency_cm-1": 28, "speed_km_per_s": 2.1, "lifetime_ps": 9.4, "percent_of_heat": 4.7}, {"branch": 1, "at": "q = (1/3, 0, 1/5)", "equivalent_wavevectors": 6, "frequency_cm-1": 27, "speed_km_per_s": 2.0, "lifetime_ps": 7.5, "percent_of_heat": 3.5}, {"branch": 3, "at": "q = (1/3, 0, 1/5)", "equivalent_wavevectors": 6, "frequency_cm-1": 51, "speed_km_per_s": 3.0, "lifetime_ps": 3.1, "percent_of_heat": 3.4}], "heat_capacity_weighted_anharmonic_linewidth_percent_of_frequency": 5.9, "cubic_forces_at_classical_thermal_displacements_percent_of_harmonic": 20, "four_phonon_percent_of_heat_carrying_phonons_scattering": 19, "tunnelling_percent_of_conductivity": 43}, "structure": {"cell": {"a": 13.09, "c": 9.503}, "sites": [["Ba", "3a", 0, 0, 0], ["Ba", "18f", 0.0347, 0.4668, 0.2995], ["Pt", "3b", 0, 0, 0.5], ["B", "18f", 0.0561, 0.1879, 0.2555], ["O", "18f", 0.0092, 0.2536, 0.2048], ["O", "18f", 0.0261, 0.1481, 0.3964], ["O", "18f", 0.0346, 0.8668, 0.1809]], "relaxed_in": "r²SCAN", "starting_structure": "a guess, made by putting other elements into another crystal's structure, and relaxing or resizing it with learned potentials"}, "ground_state": {"method": "r²SCAN", "program": "dft", "energy_above_hull_meV_per_atom": 0, "magnetic_order": "none"}, "notes_on_the_results": {"notes": ["The conductivity would be 14% higher without four-phonon scattering, and unchanged in the relaxation-time approximation.", "Our own correction for the longest sound waves, which phono3py's mesh samples poorly, gives 12% of the conductivity.", "The grains' walls are taken to scatter every phonon. The conductivity in grains includes 0.41 W/(m K) of tunnelling, which was calculated again with the walls' scattering added to the modes' widths. The values by axis within one grain include tunnelling.", "Tunnelling isn't calculated again for the mean values without four-phonon scattering and with one isotope of each element, but is held at 0.41 W/(m K).", "By the fitted force constants, the lowest optical mode at Γ is 61 cm⁻¹, moving the atoms mostly perpendicular to c, with 87% of its kinetic energy on Ba (48% on Ba2 and 39% on Ba1); and the lowest mode of the waves that double the cell, at q = (1/2, 0, 1/2), is 44 cm⁻¹, with 72% of its kinetic energy on Ba (72% on Ba2), 14% on Pt and 12% on O. A mode can be low because its atoms are heavy, so these shares needn't show which atom is held most loosely.", "At 600 K its phonons are strongly damped. Heat then also shifts their frequencies, which is left out, and can change the value by a third or more.", "A separate calculation of its harmonic spectrum, by frozen waves, found no imaginary mode at its own wavevectors."]}, "run_times": {"this_property": ["Drawing of randomly displaced supercells: 3 s on 4 vCPUs (AMD EPYC).", "r²SCAN single point, 52 runs: from 10 s (96 atoms, 4 k-points) to 53 s (160 atoms, 2×2×2 k-mesh) on 16 vCPUs (AMD EPYC), summing to 17 min.", "r²SCAN DFPT permittivity and Born charges with their ground state (32 atoms, 3×3×3 k-mesh, further k-points of its own for the field's response): 24 s on 16 vCPUs (AMD EPYC).", "phono3py and FourPhonon, phonon Boltzmann transport with three-phonon scattering and randomly sampled four-phonon processes, after a fit of force constants to given forces (32 atoms, 135 three-phonon q-points): 6.2 min on 16 vCPUs (AMD EPYC).", "Together these used 6.3 vCPU-hours."]}}